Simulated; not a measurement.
{"formula": "Na3Zn4F12", "space_group": "Im-3", "property": "Bader charges", "method": {"name": "r²SCAN, with Bader's analysis of the density", "program": "our DFT code", "known_error": "In our tests on over 100 crystals, our DFT code's and VASP's mean charges of an element differed by 0.01 e in the median, and by about 0.3 e at most, in perchlorates, where our DFT code's match a calculation with all the electrons."}, "notes": ["A Bader charge is not an oxidation state: in a salt it's usually smaller, and in an alloy it also counts how the atoms share the space.", "Our own script averages the atoms' charges, and gives any maximum of the density on a bond between two like atoms of a non-metal or metalloid to those atoms.", "Electrons between the atoms, as in an electride, count as an atom's unless the density has a maximum there.", "The remaining notes are on the crystal's structure and ground state.", "Without a U, r²SCAN can turn an insulating oxide or halide with moments into a metal.", "r²SCAN can give a metal moments that are too large, or that the real one lacks, and can choose the wrong order."], "caution": "The crystal's structure or ground state is in some doubt; see the notes after the results.", "values": {"mean_charges_e": {"Na": 0.91, "Zn": 1.6, "F": -0.76}, "mean_basin_volumes_Å3": {"Na": 8.3, "Zn": 8.0, "F": 14.1}}, "structure": {"cell": {"a": 7.739}, "sites": [["Na", "6b", 0, 0.5, 0.5], ["Zn", "8c", 0.25, 0.25, 0.25], ["F", "24g", 0, 0.2139, 0.2962]], "relaxed_in": "r²SCAN", "starting_structure": "a calculated one from the Alexandria database"}, "ground_state": {"method": "r²SCAN", "program": "our DFT code", "energy_above_hull_meV_per_atom": 1, "magnetic_order": "ferromagnetic", "kind_of_order_is_decided_in_this_method": false}, "notes_on_the_results": {"notes": ["The basins leave out 3% of the cell, where the density is under 0.001 electrons per bohr³.", "The remaining notes are on the crystal's structure and ground state.", "The magnetic order is undecided, since the lowest states are too close to rank with confidence."]}, "run_times": {"this_property": ["Our DFT code, r²SCAN single point with Bader charges (19 atoms, 8×8×8 k-mesh, spin-polarised): 33 s on 16 vCPUs (Intel Xeon)."]}}